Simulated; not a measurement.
{"formula": "SrCoNi", "space_group": "Imma", "property": "magnetic moments under pressure", "method": {"name": "r²SCAN, from cells of slightly less and more volume with the shape and atoms relaxed, at 0 K", "program": "dft", "known_error": "In our tests of r²SCAN on three strongly magnetic metals, the net moment's fall with pressure was within 12% of the measured one in two of them, but three times too small in YFe₂, and in 29 crystals whose d ln m/d ln V was 1 or more, another meta-GGA found no magnetic order in half, and typically differed by a factor of two in the rest."}, "notes": ["The remaining notes are on the crystal's structure and ground state.", "r²SCAN puts the magnetic metals Cr, Fe and Co too low in energy beside many of their compounds, so one that has been made can seem unstable, most of all where that element is among its competing phases.", "r²SCAN can give a metal moments that are too large, or that the real one lacks, and can choose the wrong order."], "caution": "Some of these results are doubtful; see the notes after them.", "structure": {"cell": {"a": 5.008, "b": 5.472, "c": 7.602}, "sites": [["Sr", "4e", 0, 0.25, 0.6218], ["Ni", "4a", 0, 0, 0], ["Co", "4c", 0.25, 0.25, 0.25]], "relaxed_in": "r²SCAN", "starting_structure": "a guess, made by putting other elements into a known structure and scaling its cell"}, "values": {"log_moment_slope_with_log_volume": 0.49, "hydrostatic_bulk_modulus_GPa": 73.5}, "ground_state": {"method": "r²SCAN", "program": "dft", "energy_above_hull_meV_per_atom": 296, "magnetic_order": "ferromagnetic"}, "notes_on_the_results": {"notes": ["With 2% less and more volume (steps of 0.02 in ln V), and the shape and atoms relaxed, in the same magnetic order, the pressure changes by +1.53 and −1.41 GPa, which is a bulk modulus of 73.5 GPa. Each 1% of volume changes a by 0.23%, b by 0.38% and c by 0.39%.", "The integral of the spin density's size, which is 0.90 μB per atom, changes by −1.00% when squeezed and by +0.95% when stretched, so d ln m/d ln V is 0.49. The net moment changes by −0.016 and +0.014 μB per formula unit.", "Its elastic constants didn't settle whether the structure is mechanically stable, and these results are for it with its symmetry kept."]}, "run_times": {"this_property": ["r²SCAN relaxation in a fixed cell, 8 runs (6 atoms, 10×10×10 k-mesh, spin-polarised): from 17 s (1 step) to 42 s (3 steps) on 16 vCPUs, summing to 3.8 min."]}}